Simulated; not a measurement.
{"formula": "CrPd9Au2", "space_group": "P4/mmm", "property": "relaxed structure and formation energy", "method": {"name": "r²SCAN", "program": "dft", "known_error": "On magnetic metals in our tests, it missed measured formation enthalpies by 0.08 eV per atom and volumes by 2% on average. Its competing phases and elements may have used any of our builds. Put on one zero, their energies agreed within 0.13 meV per atom in nine of ten, but about one magnetic run in fifty ended in another state."}, "notes": ["A learned potential took the relaxation's first steps, and DFT finished it. No distortion of lower symmetry was looked for, except any that an order of spins or orbitals brings, so the crystal may be unstable against one.", "The values with spin–orbit coupling rest on a further run, with no atom moved and the spins started along c. All the others leave it out.", "The hull is built from a list of measured and predicted phases of these elements, in the same method. Most of those were relaxed by a learned potential and then loosely by DFT, which in a few left the potential's cell as it was.", "In our tests the cohesive energies of 22 transition metals missed by 0.4 eV per atom on average, and a compound carries its elements' errors in proportion.", "The states at the Fermi level are averaged over about 0.1 eV.", "A label such as Pd1 counts that element's sites, in the structure's order.", "The formation energy is relative to antiferromagnetic bcc Cr, fcc Pd (ferromagnetic in r²SCAN, unlike the real metal; the moments lower that metal by about 10 meV per Pd atom) and fcc Au.", "Our list of phases has no other structure of this formula, so none was compared.", "r²SCAN puts the magnetic metals Cr, Fe and Co too low in energy beside many of their compounds, so one that has been made can seem unstable, most of all where that element is among its competing phases. In our tests, the formation energies of CoSb, Co₂P, Zr₂Co, HfCo₂, FeGe, FeSi and Cr₃Si lay about 0.1 to 0.2 eV per atom above measured ones, but those of Pt's alloys with Cr or Fe (CrPt₃, FePt, FePt₃ and Fe₃Pt) lay about as far below.", "r²SCAN can give a metal moments that are too large, or that the real one lacks, and can choose the wrong order."], "values": {"formation_energy_eV_per_atom": -0.093, "energy_above_hull_meV_per_atom": 2, "cohesive_energy_eV_per_atom": 4.03, "band_gap_eV": 0.0, "states_at_fermi_level_per_eV_per_atom": 1.29, "unenhanced_sommerfeld_coefficient_mJ_per_K2_per_mol_of_atoms": 3.04, "density_g_per_cm3": 12.73, "volume_Å3_per_atom": 15.26, "magnetic_order": "antiferromagnetic", "kind_of_order_is_decided_in_this_method": true, "net_moment_μB_per_formula_unit": 0.0, "formation_energy_with_spin_orbit_eV_per_atom": -0.098, "band_gap_with_spin_orbit_eV": 0.0, "states_at_fermi_level_with_spin_orbit_per_eV_per_atom": 1.29, "dimensions_of_bonding": 3, "is_polar": false, "nearest_neighbours_Å": {"Cr–Pd": 2.72, "Pd–Pd": 2.72, "Pd–Au": 2.79}, "neighbours": {"Cr": "12 Pd (8 at 2.72 and 4 at 2.79 Å) [cuboctahedron]", "Pd1": "8 Pd at 2.72 Å and 4 Cr at 2.79 Å [cuboctahedron]", "Pd2": "8 Pd (4 at 2.79 and 4 at 2.82 Å) and 4 Au at 2.80 Å [cuboctahedron]", "Pd3": "4 Au at 2.79 Å and 8 Pd (4 at 2.81 and 4 at 2.82 Å) [cuboctahedron]", "Pd4": "2 Cr at 2.72 Å, 8 Pd (2 at 2.72, 4 at 2.79 and 2 at 2.81 Å) and 2 Au at 2.83 Å [cuboctahedron]", "Au": "12 Pd (4 at 2.79, 4 at 2.80 and 4 at 2.83 Å) [cuboctahedron]"}, "shortest_distances_of_other_pairs_Å": {"Cr–Au": 3.91, "Cr–Cr": 3.94, "Au–Au": 3.94}, "lowest_mixture_of_other_formulas": [{"formula": "CrPd6Au", "space_group": "P4/mmm", "share_of_atoms": 0.667, "formation_energy_eV_per_atom": -0.115, "structure_is_from": "Alexandria"}, {"formula": "Pd3Au", "space_group": "Pm-3m", "share_of_atoms": 0.333, "formation_energy_eV_per_atom": -0.055, "structure_is_from": "the Materials Project"}], "energy_above_that_mixture_meV_per_atom": 2}, "structure": {"cell": {"a": 3.94, "c": 11.801}, "sites": [["Cr", "1a", 0, 0, 0], ["Pd", "1c", 0.5, 0.5, 0], ["Pd", "2e", 0, 0.5, 0.5], ["Pd", "2h", 0.5, 0.5, 0.3289], ["Pd", "4i", 0, 0.5, 0.1594], ["Au", "2g", 0, 0, 0.3312]], "relaxed_in": "r²SCAN", "before_relaxation": {"source": "a calculated one from the Alexandria database", "space_group": "P4/mmm", "cell": {"a": 3.97, "c": 11.902}, "sites": [["Cr", "1a", 0, 0, 0], ["Pd", "1c", 0.5, 0.5, 0], ["Pd", "2e", 0, 0.5, 0.5], ["Pd", "2h", 0.5, 0.5, 0.3288], ["Pd", "4i", 0, 0.5, 0.1581], ["Au", "2g", 0, 0, 0.3303]]}}, "run_times": {"relaxation_and_ground_state": ["The learned potential PET-OMat, first guess at the structure, which DFT may not use (12 atoms): 13 s on 4 vCPUs (AMD EPYC).", "r²SCAN single point, 5 runs (12 atoms, spin-polarised): from 22 s (50 k-points) to 32 s (256 k-points, light settings) on 4 vCPUs (Intel Xeon), summing to 2.4 min.", "r²SCAN single point, 7 runs (spin-polarised): from 9 s (24 atoms, 98 k-points, light settings) to 67 s (24 atoms, 294 k-points) on 16 vCPUs, summing to 3.7 min.", "r²SCAN relaxation, 3 runs (spin-polarised): from 17 s (12 atoms, 196 k-points, 5 steps) to 60 s (24 atoms, 294 k-points, 4 steps) on 16 vCPUs (Intel Xeon), summing to 1.7 min.", "r²SCAN single point with band energies (24 atoms, 294 k-points, bands at 72 k-points, spin-polarised): 1.9 min on 16 vCPUs (Intel Xeon).", "r²SCAN single point with density of states (24 atoms, 64 k-points, 512-point k-mesh for the density of states, spin-polarised): 62 s on 16 vCPUs (Intel Xeon).", "r²SCAN+SOC single point with density of states (24 atoms, 64 k-points, 512-point k-mesh for the density of states): 2.5 min on 16 vCPUs (Intel Xeon).", "Together these used 3.0 vCPU-hours."]}}